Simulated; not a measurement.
{"formula": "HoPdSn", "space_group": "P-62m", "property": "electric field gradients and quadrupole couplings", "method": {"name": "r²SCAN", "program": "our DFT code", "known_error": "In our tests on 74 crystals, 83 quadrupole couplings of various elements lay typically 10% from the measured ones, and within 25% four times in five, though small ones can be far off."}, "notes": ["The gradients are for atoms at rest. Vzz is the tensor's principal value of largest size. A coupling is the size of eQVzz/h, for the isotope's tabulated quadrupole moment Q (Stone, IAEA, INDC(NDS)-0833, 2021). A site's number counts its element's sites in the structure's order.", "Spin–orbit coupling is left out, which can move the gradients at and beside Sn. In our tests it moved some heavy elements' by next to nothing, and Bi's in Bi₂Se₃ by over half.", "In our tests on five metals of lanthanides with 4f in the core, each relaxed in both codes, our DFT code's and VASP's gradients at atoms other than the lanthanide and Pt differed by up to a quarter, and small ones and their asymmetries by more.", "Any hyperfine field from the 4f moments of Ho is left out.", "The remaining notes are on the crystal's structure and ground state.", "Ho is calculated as trivalent, with its 4f electrons held in the core, so their moment and levels are left out. Its PAW file is pslibrary's, regenerated with an added f projector that was set by agreement with VASP.", "The ground state's values with spin–orbit coupling are our DFT code's without it, plus the changes that VASP finds in r²SCAN, since our DFT code can't add it with our PAW files that hold 4f electrons in the core."], "caution": "Some of these results are doubtful; see the notes after them.", "values": {"sites": {"Ho": {"Vzz_1e21_V_per_m2": null}, "Pd1": {"Vzz_1e21_V_per_m2": 1.2, "asymmetry": 0.0, "Vzz_axis": "along c", "isotope": "105Pd", "quadrupole_coupling_size_MHz": 19.1, "highest_NQR_line_MHz": 5.73}, "Pd2": {"Vzz_1e21_V_per_m2": 11.1, "asymmetry": 0.0, "Vzz_axis": "along c", "isotope": "105Pd", "quadrupole_coupling_size_MHz": 177, "highest_NQR_line_MHz": 53.0}, "Sn": {"Vzz_1e21_V_per_m2": 9.18, "asymmetry": 0.58}}}, "structure": {"cell": {"a": 7.464, "c": 3.982}, "sites": [["Ho", "3f", 0.4071, 0, 0], ["Pd", "1a", 0, 0, 0], ["Pd", "2d", "1/3", "2/3", 0.5], ["Sn", "3g", 0.7418, 0, 0.5]], "relaxed_in": "r²SCAN", "starting_structure": "a calculated one from the Open Quantum Materials Database"}, "ground_state": {"method": "r²SCAN", "program": "our DFT code", "energy_above_hull_meV_per_atom": 0, "magnetic_order_without_4f_moments": "none"}, "notes_on_the_results": {"notes": ["In 10²¹ V/m², Vzz comes out as +4.58 (asymmetry 0.93) at Ho. That isn't given as a value, since the 4f electrons are frozen as a round shell, which leaves out their own gradient.", "By Löwdin's projections, Pd1's d orbitals hold 9.26 electrons, and dxy + dx²−y² − (dxz + dyz)/2 − dz² is +0.06, with z along the axis of Vzz; Pd2's d orbitals hold 9.31 electrons, and dxy + dx²−y² − (dxz + dyz)/2 − dz² is 0.00, with z along the axis of Vzz. These counts move charge from anions to cations, so they compare only between sites with like neighbours, and to about 0.03 electron. A positive imbalance makes Vzz more positive, but uneven p orbitals, which aren't counted, often outweigh it.", "The gradient at Pd1 and Pd2 is what is left of large parts that cancel. In our repeats of gradients over 0.3 × 10²¹ V/m² that passed our other checks, our DFT code's and VASP's sizes differed by over a quarter at 3 of 36 sites of Pd and 12 of 55 of Pt.", "At Sn, a coarser mesh of k-points may change the gradient by up to a quarter, or by 0.04 × 10²¹ V/m² where it is small.", "Where the asymmetry is near 1, Vzz's sign and axis say little."]}, "run_times": {"this_property": ["Our DFT code, r²SCAN single point with electric field gradients (9 atoms, 2,541 k-points): 22 s on 16 vCPUs (AMD EPYC).", "Our DFT code, r²SCAN single point with electric field gradients (9 atoms, 1,296 k-points): 51 s on 4 vCPUs (AMD EPYC).", "Our DFT code, r²SCAN single point (9 atoms, 637 k-points): 41 s on 4 vCPUs (AMD EPYC).", "Together these used 12 vCPU-minutes."]}}